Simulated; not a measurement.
{"formula": "Sr3In2Ga3", "space_group": "Cmcm", "property": "orbital make-up of the electronic states", "method": {"name": "r²SCAN, with Löwdin's projections of the states", "program": "our DFT code", "known_error": "In our tests on 61 crystals, our DFT code and VASP agreed within 0.05 eV on a centre and 1 point on a share nine times in ten, but another choice of orbitals often changes a share by 10 to 60% of itself, and typically moves a centre by 0.1 eV, or by 0.3 for an early metal's d and 0.7 for a metal's p."}, "notes": ["Our DFT code projects the states on free atoms' orbitals, made orthogonal by Löwdin's method, and our own script averages over energy, so counts and shares are approximate.", "A shell's centre is the mean energy of the middle 80% of its filled states, over all its element's atoms, and its marks are the means around their 10% and 90% points. Its count includes its share of the bonds, so a formally empty shell has one too.", "Energies are from the Fermi level, and states are counted down to −17 eV. A shell may have gaps between its marks, so its centre is a mean and needn't be a level. Weight in a distant band can pull a mark far out, and the centre too.", "Densities of states are of both spins, and are converged to about 5%, except beside narrow peaks and in dips. Those at the Fermi level are averaged over about 0.1 eV, so beside a steep edge they take in its tail.", "The rest of the states lies in shells that aren't named, such as most elements' outer s, or in no orbital, as between the atoms. Most metals' empty p shells aren't projected on, so their neighbours' counts and shares take in part of that weight.", "The empty d shell of Sr is projected on for the shares, and not for the counts.", "The d shell of Sr is wide enough to take in part of the neighbours' states, so its weight at the Fermi level can be too high.", "These states are calculated without spin–orbit coupling, which would split In 5p."], "values": {"filled_shells": {"In 5s": {"electrons_per_atom": 1.2, "centre_eV": -5.73, "lower_mark_eV": -8.2, "upper_mark_eV": -2.6}, "In 5p": {"electrons_per_atom": 2.4, "centre_eV": -2.5, "lower_mark_eV": -6.7, "upper_mark_eV": -0.6}, "Ga 4s": {"electrons_per_atom": 1.3, "centre_eV": -6.04, "lower_mark_eV": -8.2, "upper_mark_eV": -2.6}, "Ga 4p": {"electrons_per_atom": 2.6, "centre_eV": -1.94, "lower_mark_eV": -5.7, "upper_mark_eV": -0.4}}, "states_at_the_fermi_level_per_eV_per_atom": 0.29, "mean_states_per_eV_per_atom_in_ranges_from_the_fermi_level": {"−1.5 to 0 eV": 0.55, "−0.3 to 0 eV": 0.33, "0 to 0.3 eV": 0.26, "0 to 1.5 eV": 0.47}, "shares_at_the_fermi_level_percent": {"Ga 4p": 42, "Sr 4d": 34, "In 5p": 14, "Ga 4s": 3, "In 5s": 2, "the rest": 4}, "states_at_the_fermi_level_per_eV_per_atom_of_its_element": {"Sr 4d": 0.26, "In 5s": 0.021, "In 5p": 0.17, "Ga 4s": 0.026, "Ga 4p": 0.32}}, "structure": {"cell": {"a": 4.772, "b": 11.601, "c": 15.97}, "sites": [["Sr", "4c", 0, 0.1274, 0.25], ["Sr", "8f", 0, 0.4116, 0.1101], ["In", "8f", 0, 0.2924, 0.5951], ["Ga", "4c", 0, 0.8332, 0.25], ["Ga", "8f", 0, 0.1074, 0.0318]], "relaxed_in": "r²SCAN", "starting_structure": "a calculated one from the Alexandria database"}, "ground_state": {"method": "r²SCAN", "program": "our DFT code", "energy_above_hull_meV_per_atom": 44, "magnetic_order": "none"}, "notes_on_the_results": {"notes": ["Within 1.5 eV of the Fermi level the density of states, per eV and atom and averaged over about 0.1 eV, is highest (0.86) at −0.80 eV. It stays above half of that from −1.98 to −0.33 eV, which reaches beyond those 1.5 eV. Within 1.5 eV of the Fermi level it is lowest (0.22) at +0.45 eV."]}, "run_times": {"this_property": ["Our DFT code, r²SCAN single point with density of states, 2 runs (16 atoms, 192 k-points, 1,125-point k-mesh for the density of states): 75 to 77 s each on 16 vCPUs (AMD EPYC).", "Of these, the runs added for the analysis of the shells (methods run: r²SCAN) used 21 vCPU-minutes.", "Of these, the runs added for the analysis of the Fermi level (methods run: r²SCAN) used 20 vCPU-minutes.", "A calculation may also rest on runs that weren't added for it."]}}